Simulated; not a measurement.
{"formula": "Tb3Mn3Ga2Si", "space_group": "P-62m", "property": "plasma frequency and Fermi velocity", "method": {"name": "r²SCAN", "program": "Our DFT code and BoltzTraP2 26.3.1", "known_error": "In our tests on 28 metals, its plasma frequencies missed the measured ones by 13% in the median and were mostly too high, most of all in the magnets Fe and FeSn, at 1.7 and 2.6 times the measured."}, "notes": ["BoltzTraP2 interpolated the bands from 432 irreducible k-points. The sums over the Fermi surface are at 300 K, without spin–orbit coupling, averaged over magnetic domains. The plasma frequency is Drude's, unscreened. All electrons are taken to have one mean free path λ, which isn't calculated. Correlations that make electrons heavier are left out.", "These are the figures of the magnetic order that is given, and can change much with that order.", "The remaining notes are on the crystal's structure and ground state.", "Tb is calculated as trivalent, with its 4f electrons held in the core, so their moment and levels are left out. Its PAW file is pslibrary's, regenerated with an added f projector that was set by agreement with VASP.", "r²SCAN can give a metal moments that are too large, or that the real one lacks, and can choose the wrong order.", "r²SCAN's large moments on Mn made several metals' volumes over 5% too large in our tests."], "caution": "The crystal's structure or ground state is in some doubt; see the notes after the results.", "structure": {"cell": {"a": 7.107, "c": 4.157}, "sites": [["Tb", "3f", 0.4163, 0, 0], ["Mn", "3g", 0.7701, 0, 0.5], ["Ga", "2d", "1/3", "2/3", 0.5], ["Si", "1a", 0, 0, 0]], "relaxed_in": "r²SCAN", "starting_structure": "a calculated one from the Materials Project"}, "values": {"plasma_frequency_eV": 1.66, "rms_fermi_velocity_1e5_m_per_s": 2.06, "resistivity_times_mean_free_path_1e-16_ohm_m2": 43.8, "lowest_plasma_frequency_eV": 0.87, "highest_plasma_frequency_eV": 2.59, "resistivity_times_mean_free_path_along_best_axis_1e-16_ohm_m2": 20.0, "resistivity_times_mean_free_path_along_worst_axis_1e-16_ohm_m2": 108}, "ground_state": {"method": "r²SCAN", "program": "our DFT code", "energy_above_hull_meV_per_atom": 30, "magnetic_order_without_4f_moments": "antiferromagnetic"}, "notes_on_the_results": {"notes": ["The plasma frequency is 0.87 eV in the ab plane and 2.59 along c, with a root mean square of 1.66. On their own k-mesh, these sums have 0.50 states per eV and atom at the Fermi level.", "The resistivity times λ is 108 × 10⁻¹⁶ Ω m² in the ab plane and 20.0 along c, with a harmonic mean of 43.8.", "The remaining notes are on the crystal's structure and ground state.", "The crystal lies 30 meV per atom above another structure of this formula, one from the Materials Project in space group P-6.", "A non-collinear magnetic order, of which none was calculated, is likely to be lower.", "In its magnetic order, a distortion strains the crystal by up to 0.7% and shifts atoms by up to 0.03 Å, which is averaged out in the structure that is given."]}, "run_times": {"this_property": ["Our DFT code, r²SCAN single point with band energies, 5 runs (18 atoms, 288 k-points, spin-polarised): from 2.2 min (bands at 64 k-points) to 4.5 min (bands at 432 k-points) on 16 vCPUs (AMD EPYC), summing to 17 min.", "BoltzTraP2, band interpolation and Boltzmann transport, 3 runs (18 atoms): from 5 s (20 bands, 64 irreducible k-points) to 6 s (22 bands, 432 irreducible k-points) on 4 vCPUs (AMD EPYC), summing to 17 s.", "Together these used 4.5 vCPU-hours."]}}